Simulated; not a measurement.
{"formula": "Ba2VN3", "space_group": "Cmce", "property": "point defect", "of": {"defect": "W on V's site"}, "method": {"name": "HSE06 supercell at one k-point, with the atoms held where r²SCAN left them after a search in PBEsol, and corrected for its size", "program": "VASP 6.6.1, with our DFT code for the band gap and the permittivities, and pydefect 0.10.1 for the correction"}, "notes": ["Charges from +1 to −1 were calculated, in a supercell of 72 atoms whose images lie 10.6 Å apart. There, at one mean-value k-point, away from Γ, VASP relaxed ten defect structures with PBEsol, and then, with r²SCAN, the best at each charge that the defect held. A relaxation stops, often at its first step in the second functional, once it is predicted to gain under 4 meV more in the first or 8 meV in the second, and that gain is counted. One that runs out of steps may have up to 50 meV left. The size correction (after Kumagai and Oba) uses a static permittivity of 18 to 26 by axis.", "Only the nearest neighbours are listed, so longer bonds may be left out.", "Spin–orbit coupling is left out, though it is strong in the 5d shell of W, so any level or spin that involves that shell is less sure.", "The remaining notes are on the crystal's structure and ground state.", "The gap in r²SCAN is typically 20 to 30% too narrow, by our tests."], "caution": "Some of these results are doubtful; see the notes after them.", "structure": {"cell": {"a": 5.885, "b": 11.576, "c": 12.998}, "sites": [["Ba", "8f", 0, 0.0558, 0.1456], ["Ba", "8f", 0, 0.1411, 0.5775], ["V", "8f", 0, 0.245, 0.3321], ["N", "8e", 0.25, 0.277, 0.25], ["N", "8f", 0, 0.0961, 0.3658], ["N", "8f", 0, 0.1665, 0.9426]], "relaxed_in": "r²SCAN", "starting_structure": "a calculated one from the Materials Project"}, "values": {"host_band_gap_eV": 2.4, "stable_charges": [1, 0], "further_charges_may_be_stable": true, "transition_levels": [{"charges": "+1/0", "above_valence_band_eV": null, "below_conduction_band_eV": null}]}, "ground_state": {"method": "r²SCAN", "program": "our DFT code", "energy_above_hull_meV_per_atom": 0, "magnetic_order": "none"}, "notes_on_the_results": {"notes": ["VASP then ran HSE06 on two of the defect's structures and on the perfect cell, with the atoms held. Those are the states that were stable in r²SCAN or might become so, with any other spin that lay lowest in PBEsol but that neither of the two could hold, and the hybrid hasn't tested any other charge. The valence-band top is the perfect cell's highest level, moved by r²SCAN's step from its k-point to the true top, and the gap of 2.4 eV is HSE06's by our DFT code.", "A carrier is widely spread in the hybrid. In so small a cell its exchange with itself and the size correction then make its level too deep, so that isn't settled.", "As the Fermi level rises through the gap, the defect's charge goes from +1 to 0. (+1/0) isn't settled, and came out 2.13 eV above the valence-band top and 0.27 eV below the conduction-band bottom. No negative state was found to be stable in the gap.", "Counting from the valence-band top, the study from r²SCAN's energies, in the same gap, has (+1/0) at 2.32 eV.", "At a charge of +1, it has 4 N at 1.84 to 1.89 Å, where V had 4 N at 1.76 to 1.86 Å. At a charge of 0, with one unpaired electron and 71% of the atoms' spin on five V and one W, it has 4 N at 1.85 to 1.89 Å, where V had 4 N at 1.76 to 1.86 Å.", "At a charge of 0 a carrier has a wide orbital, which in so small a cell gains up to 0.10 eV too much by exchange with itself, so it may be bound that much less.", "Where W has a partly filled d or f shell, its levels are less sure, since its structures and spins come from semilocal functionals, and a hybrid too can misplace such a shell. At a charge of −1 the extra electrons spread widely from each of the search's usual starting structures that settled in PBEsol, whose conduction band lies too low. So four distorted starting structures were relaxed again at a k-point where that band lies 0.25 eV higher. None gave a settled structure with those electrons localised in the gap. A DX centre isn't ruled out.", "HSE06 often makes so wide a gap too narrow, by a few tenths of an eV or, in the widest, by over 2 eV, so levels may lie further from one edge or both than is given, and one just inside the true gap may be missed.", "The remaining notes are on the crystal's structure and ground state.", "Learned potentials relaxed some other structures of this formula and put them higher, and DFT didn't calculate them, so one may still be lower."], "on_the_method": {"known_error": "Twenty donors' levels were 0.13 eV from measured ones on average, but the eight deeper than 0.1 eV were 0.3 off and the worst 1.2."}}, "run_times": {"this_property": ["Our DFT code, r²SCAN single point (24 atoms, 24 k-points): 13 s on 4 vCPUs (AMD EPYC).", "Our DFT code, HSE06 single point with band energies (24 atoms, 24 k-points, bands at 1 k-point): 3.1 min on 16 vCPUs (AMD EPYC).", "Our DFT code, r²SCAN single point with band energies (24 atoms, 75 k-points, bands at 4 k-points): 8 s on 16 vCPUs (AMD EPYC).", "Our DFT code, r²SCAN DFPT Γ-point phonons, permittivity and Born charges with their ground state (24 atoms, 48 k-points, further k-points of its own for the field's response): 1.9 min on 16 vCPUs (AMD EPYC).", "pydefect, finite-size charge corrections, 11 runs: 2 s each on 4 vCPUs, summing to 22 s.", "Its runs, timed or not, include those on the perfect crystal, and the semilocal search for the defect's structures."]}}